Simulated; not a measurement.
{"formula": "CsPtGa", "space_group": "Cmme", "property": "band gap", "method": {"name": "HSE06, without phonons or spin–orbit coupling", "program": "dft", "known_error": "In our tests HSE06 closed several narrow gaps, of up to 0.3 eV, and an optical one of 0.75 eV. A zero can also be false where the real crystal has a lower symmetry."}, "caution": "The crystal's structure or ground state is in some doubt; see the notes after the results.", "values": {"band_gap_eV": 0.0}, "structure": {"cell": {"a": 5.56, "b": 8.039, "c": 11.257}, "sites": [["Cs", "4g", 0, 0.25, 0.2722], ["Pt", "4a", 0.25, 0, 0], ["Ga", "4g", 0, 0.25, 0.9607]], "relaxed_in": "r²SCAN+rVV10", "starting_structure": "a guess, made by putting other elements into another crystal's structure, and relaxing or resizing it with learned potentials"}, "ground_state": {"method": "r²SCAN+rVV10", "program": "dft", "energy_above_hull_meV_per_atom": 25, "band_gap_eV": 0.0, "band_gap_with_spin_orbit_eV": 0.0, "magnetic_order": "ferromagnetic", "kind_of_order_is_decided_in_this_method": false}, "notes_on_the_results": {"notes": ["Neither spin has a gap at the Fermi level in HSE06.", "Most of the net moment is lost in this run of HSE06.", "The remaining notes are on the crystal's structure and ground state.", "The magnetic order is undecided, since no order with opposed spins was tried. DFT often gives a metal weak moments that the real one lacks, so this one's may not be real."]}, "run_times": {"this_property": ["HSE06 single point with band energies (6 atoms, 72 k-points, bands at 8 k-points, spin-polarised): 83 s on 16 vCPUs (Intel Xeon)."]}}